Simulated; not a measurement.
{"formula": "MnCr2S4", "space_group": "Fd-3m", "property": "sound speeds, the Debye temperature, and rough estimates of the thermal conductivity", "method": {"name": "Christoffel's equation for sound, starting from the crystal as relaxed in BLYP", "program": "dft", "run_in": "BLYP", "by_quantity": ["Debye temperature, longitudinal speed of sound, transverse speed of sound: BLYP, from the elastic constants"], "in_general": "The elastic constants, from strained cells in the ground state's own method, give the speeds and the Debye temperature. Cahill's model gives the conductivity of a glass, and Slack's formula a rough one for the crystal, with no scattering calculated and the anharmonicity guessed from Poisson's ratio. In our test on 51 measured crystals, with r²SCAN's elastic constants, Slack's was typically off by a factor of 2.6, either way. The ground state's own program gives the stresses. Our own scripts fit the elastic constants to them, and apply the published formulas."}, "structure": {"origin_choice": 2, "cell": {"a": 10.236}, "sites": [["Mn", "8a", 0.125, 0.125, 0.125], ["Cr", "16d", 0.5, 0.5, 0.5], ["S", "32e", 0.2612, 0.2612, 0.2612]], "relaxed_in": "BLYP", "starting_structure": "a measured one from the Crystallography Open Database"}, "values": {"longitudinal_sound_speed_of_a_polycrystal_in_km/s": 5.8, "shear_sound_speed_of_a_polycrystal_in_km/s": 3.2, "Debye_mean_of_the_sound_speeds_in_km/s": 3.55, "highest_sound_speed_in_any_direction_in_km/s": 6.01, "lowest_sound_speed_in_any_direction_in_km/s": 2.83, "acoustic_impedance_of_a_polycrystal_in_MRayl": 20.6, "Debye_temperature_from_the_elastic_constants_in_K": 395, "least_lattice_thermal_conductivity_at_300_K_by_Cahill's_model_in_W/(m_K)": 0.85, "lattice_thermal_conductivity_at_300_K_by_Slack's_formula_in_W/(m_K)": 4.4}, "notes_on_the_results": {"notes": ["Sound, from the elastic constants by the DFT code's BLYP: in a polycrystal 5.80 km/s lengthwise and 3.20 in shear, from a bulk modulus of 71.3 GPa, a shear modulus of 36.4 GPa and a density of 3.56 g/cm³. Its acoustic impedance is 20.6 MRayl.", "The three waves' speeds in km/s are 5.55, 3.47 and 3.47 along a. Over all directions they range from 2.83 to 6.01.", "Debye temperature: 395 K, from a mean speed of 3.55 km/s, which is over the single crystal's directions and weights the slowest waves most.", "Cahill's model gives 0.85 W/(m K) at 300 K for the conductivity that its lattice would have as a glass, which is roughly the least that it could have.", "Slack's formula gives 4.4 W/(m K) at 300 K, for 14 atoms in the primitive cell and a Grüneisen parameter of 1.67, which is only guessed from Poisson's ratio, 0.28. No scattering of phonons was calculated."]}, "run_times": {"this_calculation": ["BLYP relaxation in a fixed cell for the elastic constants, 3 runs (14 atoms, 6×6×6 k-mesh, spin-polarised): from 6 s (1 step) to 24 s (3 steps) on 16 vCPUs, summing to 51 s."]}}